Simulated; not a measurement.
{"formula": "CaScIO6", "space_group": "P-31c", "property": "relaxed structure and formation energy", "method": {"name": "r²SCAN", "program": "our DFT code", "known_error": "On oxides and halides in our tests, it missed measured formation enthalpies by 0.07 eV per atom and volumes by 1% on average. Its competing phases and elements may have used any of our builds. Put on one zero, their energies agreed within 0.13 meV per atom in nine of ten, but about one magnetic run in fifty ended in another state."}, "notes": ["A learned potential took the relaxation's first steps, and DFT finished it. No distortion of lower symmetry was looked for, except any that an order of spins or orbitals brings, so the crystal may be unstable against one.", "The values with spin–orbit coupling rest on a further run, with no atom moved. All the others leave it out. In our tests on six compounds, our DFT code and VASP differed by 0.01 eV per atom on average in the coupling's effect on the formation energy.", "The hull is built from a list of measured and predicted phases of these elements, in the same method. Most of those were relaxed by a learned potential and then loosely by DFT, which in a few left the potential's cell as it was.", "In our tests the cohesive energies of 22 transition metals missed by 0.4 eV per atom on average, and a compound carries its elements' errors in proportion.", "Our list of phases has no other structure of this formula, so none was compared.", "The gap in r²SCAN is typically 20 to 30% too narrow, by our tests."], "structure": {"cell": {"a": 5.311, "c": 9.794}, "sites": [["Ca", "2b", 0, 0, 0], ["Sc", "2c", "1/3", "2/3", 0.25], ["I", "2d", "2/3", "1/3", 0.25], ["O", "12i", 0.0321, 0.3836, 0.6418]], "relaxed_in": "r²SCAN", "before_relaxation": {"source": "a calculated one from the Alexandria database", "space_group": "P-31c", "cell": {"a": 5.364, "c": 9.937}, "sites": [["Ca", "2b", 0, 0, 0], ["Sc", "2c", "1/3", "2/3", 0.25], ["I", "2d", "2/3", "1/3", 0.25], ["O", "12i", 0.0307, 0.3834, 0.642]]}}, "values": {"formation_energy_eV_per_atom": -2.081, "energy_above_hull_meV_per_atom": 0, "cohesive_energy_eV_per_atom": 4.79, "band_gap_eV": 3.54, "gap_is_direct": false, "least_direct_gap_eV": 3.62, "density_g_per_cm3": 4.27, "volume_Å3_per_atom": 13.29, "magnetic_order": "none", "formation_energy_with_spin_orbit_eV_per_atom": -2.071, "band_gap_with_spin_orbit_eV": 3.55, "least_direct_gap_with_spin_orbit_eV": 3.63, "dimensions_of_bonding": 3, "is_polar": false, "nearest_neighbours_Å": {"I–O": 1.88, "Sc–O": 2.11, "Ca–O": 2.4}, "neighbours": {"Ca": "6 O at 2.40 Å [CaO₆ octahedron]", "Sc": "6 O at 2.11 Å [ScO₆ octahedron, angles 74 to 97°]", "I": "6 O at 1.88 Å [IO₆ octahedron, angles 85 to 92°]", "O": "1 I at 1.88 Å, 1 Sc at 2.11 Å (I–O–Sc 100°) and 1 Ca at 2.40 Å"}, "shortest_distances_of_other_pairs_Å": {"Ca–Sc": 3.92}, "lowest_mixture_of_other_formulas": [{"formula": "Ca(IO3)2", "space_group": "P2_1/c", "share_of_atoms": 0.375, "formation_energy_eV_per_atom": -1.118, "structure_is_from": "the Materials Project"}, {"formula": "Sc2O3", "space_group": "Ia-3", "share_of_atoms": 0.278, "formation_energy_eV_per_atom": -3.857, "structure_is_from": "the Materials Project"}, {"formula": "Ca5I2O12", "space_group": "P2_1/c", "share_of_atoms": 0.264, "formation_energy_eV_per_atom": -2.1, "structure_is_by_analogy": true}, {"formula": "O2", "space_group": "C2/m", "share_of_atoms": 0.083, "formation_energy_eV_per_atom": -0.028, "structure_is_from": "the Materials Project"}], "energy_above_that_mixture_meV_per_atom": -34}, "notes_on_the_results": {"notes": ["Through its 6 O, Ca shares corners with 6 Sc and 6 I. Through its 6 O, Sc shares edges with 3 I, and corners with 6 Ca. Through its 6 O, I shares edges with 3 Sc, and corners with 6 Ca.", "The formation energy is relative to fcc Ca, hcp Sc (ferromagnetic in r²SCAN, unlike the real metal; the moments lower that metal by about 40 meV per Sc atom), solid I₂ and O₂ molecules.", "The relaxed crystal is itself among the listed phases, one from Alexandria.", "No moments survive from a start with parallel spins.", "The band gap is indirect, from M to Γ. The least direct gap lies at Γ."]}, "run_times": {"relaxation_and_ground_state": ["The learned potential PET-MAD, first guess at the structure, which DFT may not use (18 atoms): 11 s on 4 vCPUs (Intel Xeon).", "Our DFT code, r²SCAN single point, 3 runs (18 atoms): from 9 s (32 k-points) to 13 s (196 k-points) on 4 vCPUs (AMD EPYC), summing to 32 s.", "Our DFT code, r²SCAN relaxation (18 atoms, 48 k-points, 6 steps): 11 s on 4 vCPUs (AMD EPYC).", "Our DFT code, r²SCAN single point with band energies (18 atoms, 48 k-points, bands at 52 k-points): 8 s on 16 vCPUs (AMD EPYC).", "Our DFT code, r²SCAN single point with band energies (18 atoms, 48 k-points, bands at 9 k-points): 12 s on 4 vCPUs (AMD EPYC).", "Our DFT code, r²SCAN+SOC single point with band energies (18 atoms, 32 k-points, bands at 10 k-points): 13 s on 16 vCPUs (AMD EPYC).", "Together these used 10 vCPU-minutes."]}}